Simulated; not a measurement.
{"material": "amorphous Pb₄₆Bi₃₉W₁₅ oxide", "family": "optical oxide films and glasses", "design": {"base": "Pb", "second": "W", "second_percent": 15, "third": "Bi", "third_percent": 39, "fourth": null, "fourth_percent": 0}, "nominal_atomic_percent": {"Bi": 15.63, "O": 59.92, "Pb": 18.44, "W": 6.01}, "method": "One cell of this glass, which learned potentials quenched from the melt and DFT then relaxed. One cell's values scatter about the glass's. Springs kept the hot anions from pairing. So fast a quench leaves more disorder than a real glass has, and the composition may really crystallise or unmix. VASP then calculated the cells in r²SCAN+rVV10 at one k-point, without spin. A cell counts as relaxed if no force is over 0.15 eV/Å. A learned potential proposes how the ions follow a strain or a field, and directions in which it slides are pinned. That can leave one cell's modulus a fifth too high. The moduli are Voigt's averages, an upper bound. Neighbours are counted within 1.32 times the cation's usual distance to its three nearest anions, and their means are over the cations. The mean bond length averages each kind of bond's median. The formation energy is from the elements' crystals and molecules, whose runs had their own cutoff and k-meshes, with no correction. The electrons' responses are plain r²SCAN's. The spectrum is of independent electrons on a finer mesh, with the empty bands raised by HSE06's shift. Tauc's line is fitted where α is 30,000 to 200,000 per cm, and no gap is given where it ends well below the cells' lowest transitions. The index is at 633 nm, from ε∞ in a finite field, with that spectrum's dispersion.", "check_against_measurements": {"summary": "Against measurements on dense films and bulk glasses of oxides and oxynitrides, this method's mean error, and its root-mean-square error in a change, were: density 1% low and 5% (45 cases); Young's modulus 18% low and 21% (29 cases); index 1% high and 3% (34 cases); dielectric constant κ 3% low and 37% (76 cases); Tauc gap 13% low and 23% (31 cases, and 1 with no value). Over amorphous materials of all sorts, they were 1% high and 2% for 50 bond lengths, and 1% high and 13% for 53 coordination numbers. No formation energy or thermal conductivity was compared.", "properties": {"density": {"bar": "met", "least_change_taken_as_resolved": "12%"}, "Young's modulus": {"bar": "missed, with an error in a change of 21% (23% among films), against a bar of 11% and 64% for predicting no change", "least_change_taken_as_resolved": "26%"}, "refractive index": {"bar": "missed, with an error in a change of 4.1% among films, against a bar of 3.5% and 19% for predicting no change", "least_change_taken_as_resolved": "7%"}, "dielectric constant κ": {"bar": "missed, with an error in a change of 37% (45% among films), against a bar of 15% and 90% for predicting no change", "least_change_taken_as_resolved": "57%"}, "Tauc gap": {"bar": "missed, with an error in a change of 23%, against a bar of 9% and 39% for predicting no change", "least_change_taken_as_resolved": "26%"}, "mean bond length": {"bar": "missed, with an error in a change of 2.7% among films, against a bar of 2% and 22% for predicting no change", "least_change_taken_as_resolved": "4%"}, "mean coordination number": {"bar": "missed, with an error in a change of 13% (15% among films), against a bar of 10% and 69% for predicting no change", "least_change_taken_as_resolved": "17%"}}}, "atoms_in_the_cell": {"Bi": 16, "O": 61, "Pb": 19, "W": 6}, "density_g_per_cm3": 7.975, "youngs_modulus_gpa": 31.363, "mean_coordination": 4.854, "mean_bond_length_angstrom": 2.268, "formation_energy_ev_per_atom": -1.526, "bulk_modulus_gpa": 21.036, "shear_modulus_gpa": 12.53, "failures": [], "structure_from_the_learned_potential": {"cubic_cell_side_angstrom": 13.05, "positions_angstrom": {"Bi": [[4.92, 3.166, 6.185], [2.707, 2.576, 0.397], [1.692, 12.064, 1.711], [7.031, 11.351, 9.393], [10.368, 1.315, 12.988], [5.761, 8.223, 9.288], [8.37, 3.376, 3.922], [10.372, 9.865, 1.554], [8.02, 9.026, 11.822], [8.408, 2.144, 10.201], [6.749, 2.016, 0.446], [2.326, 10.585, 5.381], [12.679, 9.473, 12.034], [4.302, 12.54, 7.229], [5.009, 11.605, 0.001], [0.794, 5.665, 12.963]], "O": [[10.974, 8.166, 2.565], [8.474, 6.227, 12.369], [8.517, 0.521, 0.618], [5.755, 6.83, 11.511], [9.94, 1.372, 6.721], [1.249, 1.106, 11.7], [4.169, 2.845, 11.883], [9.429, 5.151, 2.38], [1.901, 12.16, 6.714], [6.109, 9.769, 10.739], [12.543, 0.818, 3.251], [3.552, 11.129, 1.404], [1.218, 3.409, 9.233], [6.604, 6.991, 6.923], [10.108, 9.057, 12.734], [8.152, 0.66, 8.548], [3.394, 8.433, 9.862], [8.759, 10.741, 10.762], [2.108, 8.864, 7.315], [5.737, 10.004, 8.085], [4.303, 11.254, 5.571], [1.636, 10.201, 12.108], [6.796, 4.773, 3.505], [8.39, 10.425, 8.012], [7.472, 1.77, 5.611], [11.803, 3.102, 1.389], [6.933, 4.252, 10.763], [1.687, 11.832, 3.79], [0.031, 1.836, 6.348], [6.796, 1.236, 11.179], [3.945, 3.357, 4.356], [0.017, 1.017, 9.36], [0.485, 8.699, 9.642], [1.796, 6.282, 8.567], [6.346, 4.858, 0.512], [9.78, 0.713, 11.019], [10.045, 1.721, 2.844], [11.121, 3.487, 4.458], [3.513, 3.966, 7.462], [12.394, 10.108, 1.107], [3.865, 12.695, 11.697], [2.255, 6.42, 11.654], [12.766, 6.092, 2.58], [5.704, 0.22, 1.076], [11.908, 2.827, 11.156], [9.444, 7.424, 7.063], [0.51, 3.174, 3.486], [9.22, 3.034, 12.62], [4.069, 1.245, 6.173], [12.289, 11.446, 11.325], [4.603, 2.765, 1.637], [8.173, 7.302, 4.477], [2.145, 4.731, 1.271], [1.108, 7.769, 0.601], [8.46, 4.866, 6.073], [8.812, 12.222, 5.682], [2.596, 0.855, 2.095], [1.428, 3.724, 11.709], [7.218, 1.959, 2.726], [6.533, 12.502, 6.921], [8.081, 8.013, 9.953]], "Pb": [[0.28, 8.368, 2.55], [10.908, 6.217, 3.816], [12.859, 12.963, 7.318], [1.614, 1.289, 4.545], [3.117, 4.692, 10.397], [4.679, 4.704, 2.675], [8.457, 0.09, 2.8], [10.358, 4.87, 0.246], [6.976, 10.382, 6.151], [4.668, 1.343, 10.42], [1.494, 5.099, 3.432], [7.608, 6.481, 2.351], [3.055, 8.398, 12.514], [11.307, 3.138, 6.694], [9.773, 8.873, 8.792], [1.594, 12.015, 10.713], [10.603, 12.001, 9.954], [4.709, 1.008, 3.112], [1.453, 4.327, 7.217]], "W": [[8.294, 0.561, 6.652], [6.866, 5.52, 11.992], [1.928, 8.052, 8.862], [0.447, 2.348, 10.583], [11.817, 2.435, 3.061], [8.136, 6.614, 6.144]]}}, "structure_relaxed_by_dft": {"cubic_cell_side_angstrom": 12.491, "positions_angstrom": {"Bi": [[4.813, 3.296, 6.131], [2.481, 2.622, 0.475], [1.77, 11.522, 1.557], [6.998, 10.947, 8.852], [10.46, 0.33, 12.275], [5.075, 8.127, 8.449], [8.319, 3.432, 3.616], [9.906, 9.78, 2.161], [7.801, 9.122, 11.745], [8.38, 1.895, 9.937], [6.111, 2.613, 0.132], [2.732, 9.806, 5.115], [12.047, 9.061, 11.937], [4.251, 12.008, 6.813], [5.013, 11.3, 12.28], [0.51, 5.623, 0.233]], "O": [[10.58, 7.889, 3.012], [6.875, 7.365, 0.291], [9.094, 11.578, 0.757], [5.156, 6.107, 10.629], [10.142, 0.683, 5.85], [0.956, 1.099, 11.205], [3.97, 2.926, 11.349], [9.368, 5.057, 2.468], [2.15, 11.366, 6.444], [5.511, 9.597, 9.907], [12.143, 0.611, 2.806], [3.672, 10.585, 1.229], [1.043, 3.239, 8.789], [5.287, 5.753, 5.688], [9.576, 8.679, 0.346], [8.681, 12.379, 7.86], [2.814, 8.349, 9.152], [8.734, 9.818, 9.779], [1.171, 8.51, 6.758], [4.499, 9.427, 6.855], [4.399, 11.18, 4.854], [1.553, 9.885, 11.737], [6.894, 5.152, 3.658], [7.145, 9.123, 7.663], [7.543, 1.326, 5.183], [11.716, 3.046, 1.096], [7.719, 4.645, 10.785], [1.634, 10.873, 3.552], [0.271, 1.926, 6.205], [6.433, 1.116, 10.258], [4.197, 3.434, 4.131], [12.052, 1.031, 8.96], [12.384, 8.712, 9.327], [1.048, 6.133, 8.331], [6.288, 4.939, 0.505], [9.375, 0.081, 10.448], [9.743, 1.795, 2.382], [10.869, 3.251, 4.227], [3.217, 4.073, 7.189], [11.904, 9.933, 1.485], [3.574, 12.342, 11.128], [1.756, 6.485, 11.18], [12.457, 5.846, 2.718], [5.783, 0.469, 0.866], [10.996, 2.95, 10.597], [7.138, 6.382, 7.586], [0.818, 2.918, 3.279], [8.73, 2.089, 12.069], [3.826, 1.373, 5.872], [11.555, 11.08, 11.242], [4.433, 3.014, 1.511], [7.941, 7.233, 5.049], [2.175, 4.743, 1.222], [1.085, 7.701, 0.911], [8.026, 4.34, 5.941], [8.626, 11.081, 4.914], [2.762, 0.849, 2.162], [1.073, 3.711, 11.286], [7.031, 2.486, 2.152], [6.623, 11.647, 6.578], [7.797, 7.341, 10.488]], "Pb": [[0.381, 8.226, 2.967], [10.766, 5.879, 4.116], [12.404, 12.362, 6.879], [1.77, 0.973, 4.389], [2.767, 4.842, 9.942], [4.876, 5.047, 2.598], [7.873, 0.279, 2.328], [9.797, 4.037, 12.473], [6.384, 9.668, 5.411], [4.292, 1.504, 9.721], [1.784, 4.867, 3.492], [7.993, 6.887, 2.531], [2.995, 8.131, 12.109], [10.677, 2.76, 6.448], [8.804, 7.743, 8.455], [1.562, 11.517, 10.223], [10.517, 11.105, 9.179], [4.831, 1.293, 3.126], [1.152, 4.177, 6.762]], "W": [[8.394, 12.476, 5.996], [6.691, 5.958, 11.488], [1.215, 7.916, 8.42], [0.151, 2.373, 10.131], [11.544, 2.286, 2.733], [7.073, 5.864, 5.848]]}}, "run_times": ["melt and quench on the learned potential PET-MAD-S 1.6 (with VASP's single points, to correct its pressure), 6 runs (100 to 102 atoms): 5,118 to 7,899 s each on 4 vCPUs (AMD EPYC, Intel Xeon).", "r²SCAN+rVV10 relaxation in VASP, 6 runs (100 to 102 atoms): 3,079 to 7,861 s each on 16 vCPUs (AMD EPYC, Intel Xeon).", "r²SCAN response to a field in VASP, 4 runs (100 to 102 atoms): 3,224 to 8,427 s each on 16 vCPUs (AMD EPYC, Intel Xeon).", "r²SCAN+rVV10 force constants in VASP, 4 runs (100 to 102 atoms): 754 to 860 s each on 16 vCPUs (AMD EPYC).", "r²SCAN+rVV10 elastic constants in VASP, 6 runs (100 to 102 atoms): 1,171 to 2,383 s each on 16 vCPUs (AMD EPYC, Intel Xeon).", "HSE06 levels in VASP, 4 runs (100 to 102 atoms): 343 to 724 s each on 16 vCPUs (AMD EPYC, Intel Xeon).", "r²SCAN optical spectrum in VASP, 4 runs (100 to 102 atoms): 876 to 1,815 s each on 16 vCPUs (AMD EPYC, Intel Xeon).", "a step, with no result, 2 runs: 6,592 to 6,883 s each on 16 vCPUs (AMD EPYC)."]}